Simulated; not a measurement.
{"formula": "Pd2RhTe4", "space_group": "C2/m", "property": "relaxed structure and formation energy", "method": {"name": "r²SCAN", "program": "dft", "known_error": "On compounds other than oxides and halides in our tests, it missed measured formation enthalpies by 0.06 eV per atom and volumes by 1.6% on average. Its competing phases and elements may have used any of our builds. Put on one zero, their energies agreed within 0.13 meV per atom in nine of ten, but about one magnetic run in fifty ended in another state."}, "notes": ["A learned potential took the relaxation's first steps, and DFT finished it. No distortion of lower symmetry was looked for, except any that an order of spins or orbitals brings, so the crystal may be unstable against one.", "The values with spin–orbit coupling rest on a further run, with no atom moved. All the others leave it out.", "The hull is built from a list of measured and predicted phases of these elements, in the same method. Most of those were relaxed by a learned potential and then loosely by DFT, which in a few left the potential's cell as it was.", "In our tests the cohesive energies of 22 transition metals missed by 0.4 eV per atom on average, and a compound carries its elements' errors in proportion.", "The states at the Fermi level are averaged over about 0.1 eV.", "A label such as Te1 counts that element's sites, in the structure's order.", "The formation energy is relative to fcc Pd (ferromagnetic in r²SCAN, unlike the real metal; the moments lower that metal by about 10 meV per Pd atom), fcc Rh and trigonal Te.", "Our list of phases has no other structure of this formula, so none was compared."], "structure": {"cell": {"a": 13.006, "b": 4.103, "c": 6.931, "beta": 119.86}, "sites": [["Pd", "4i", 0.2656, 0, 0.2876], ["Rh", "2a", 0, 0, 0], ["Te", "4i", 0.1105, 0, 0.449], ["Te", "4i", 0.3687, 0, 0.0191]], "relaxed_in": "r²SCAN", "before_relaxation": {"source": "a calculated one from the Alexandria database", "space_group": "C2/m", "cell": {"a": 12.991, "b": 4.146, "c": 6.971, "beta": 120.21}, "sites": [["Pd", "4i", 0.2659, 0, 0.2863], ["Rh", "2a", 0, 0, 0], ["Te", "4i", 0.1096, 0, 0.4506], ["Te", "4i", 0.3682, 0, 0.0178]]}}, "values": {"formation_energy_eV_per_atom": -0.366, "energy_above_hull_meV_per_atom": 51, "cohesive_energy_eV_per_atom": 3.61, "band_gap_eV": 0.0, "states_at_fermi_level_per_eV_per_atom": 0.49, "unenhanced_sommerfeld_coefficient_mJ_per_K2_per_mol_of_atoms": 1.16, "density_g_per_cm3": 8.55, "volume_Å3_per_atom": 22.91, "magnetic_order": "none", "formation_energy_with_spin_orbit_eV_per_atom": -0.359, "band_gap_with_spin_orbit_eV": 0.0, "states_at_fermi_level_with_spin_orbit_per_eV_per_atom": 0.49, "dimensions_of_bonding": 3, "is_polar": false, "nearest_neighbours_Å": {"Pd–Te": 2.68, "Rh–Te": 2.7}, "neighbours": {"Pd": "6 Te at 2.68 to 2.84 Å and 1 Rh at 3.01 Å [PdTe₆ octahedron, angles 80 to 100°]", "Rh": "6 Te (2 at 2.70 and 4 at 2.71 Å) and 2 Pd at 3.01 Å [RhTe₆ octahedron, angles 82 to 98°]", "Te1": "3 Pd (2 at 2.68 and 1 at 2.75 Å) and 1 Rh at 2.70 Å", "Te2": "2 Rh at 2.71 Å and 3 Pd (1 at 2.78 and 2 at 2.84 Å)"}, "shortest_distances_of_other_pairs_Å": {"Pd–Pd": 3.77}, "lowest_mixture_of_other_formulas": [{"formula": "Pd3Te2", "space_group": "R32", "share_of_atoms": 0.357, "formation_energy_eV_per_atom": -0.398, "structure_is_from": "OQMD"}, {"formula": "RhTe2", "space_group": "C2/m", "share_of_atoms": 0.321, "formation_energy_eV_per_atom": -0.469, "structure_is_by_analogy": true}, {"formula": "Pd2RhTe6", "space_group": "P-31m", "share_of_atoms": 0.321, "formation_energy_eV_per_atom": -0.384, "structure_is_by_analogy": true}], "energy_above_that_mixture_meV_per_atom": 51}, "notes_on_the_results": {"notes": ["Through its 6 Te, Pd shares a face with 1 Rh, edges with 6 Pd, and corners with 6 Rh. Through its 6 Te, Rh shares faces with 2 Pd, edges with 2 Rh, and corners with 12 Pd.", "The RhTe₂ in the mixture lies 37 meV per atom below a measured form, which is in space group Pa-3 (COD 4124648).", "No lower state came from starting with parallel or opposed spins."]}, "run_times": {"relaxation_and_ground_state": ["The learned potential PET-MAD, first guess at the structure, which DFT may not use (7 atoms): 13 s on 4 vCPUs (AMD EPYC).", "r²SCAN single point, 9 runs (7 atoms): from 9 s (240 k-points, light settings) to 22 s (225 k-points, spin-polarised, light settings) on 4 vCPUs (AMD EPYC), summing to 2.0 min.", "r²SCAN single point, 5 runs: from 12 s (7 atoms, 560 k-points) to 26 s (14 atoms, 144 k-points, spin-polarised, light settings) on 16 vCPUs (AMD EPYC), summing to 90 s.", "r²SCAN relaxation (7 atoms, 240 k-points, 6 steps): 15 s on 16 vCPUs (AMD EPYC).", "r²SCAN single point with band energies (7 atoms, 288 k-points, bands at 372 k-points): 19 s on 16 vCPUs (AMD EPYC).", "r²SCAN single point with density of states (7 atoms, 135 k-points, 1,080-point k-mesh for the density of states): 10 s on 16 vCPUs (AMD EPYC).", "r²SCAN+SOC single point with density of states (7 atoms, 135 k-points, 1,080-point k-mesh for the density of states): 33 s on 16 vCPUs (AMD EPYC).", "Together these used 53 vCPU-minutes."]}}